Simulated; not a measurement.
{"formula": "LaAl3", "space_group": "Cmcm", "property": "relaxed structure and formation energy", "method": {"name": "r²SCAN", "program": "dft", "known_error": "On alloys and other crystals with few anions or none in our tests, it missed measured formation enthalpies by 0.05 eV per atom and volumes by 1.5% on average. Its competing phases and elements may have used any of our builds. Put on one zero, their energies agreed within 0.13 meV per atom in nine of ten, but about one magnetic run in fifty ended in another state."}, "notes": ["A learned potential took the relaxation's first steps, and DFT finished it. No distortion of lower symmetry was looked for, except any that an order of spins or orbitals brings, so the crystal may be unstable against one.", "The hull is built from a list of measured and predicted phases of these elements, in the same method. Most of those were relaxed by a learned potential and then loosely by DFT, which in a few left the potential's cell as it was.", "The states at the Fermi level are averaged over about 0.1 eV.", "A label such as Al1 counts that element's sites, in the structure's order.", "The formation energy is relative to double hcp La and fcc Al."], "caution": "Some of these results are doubtful; see the notes after them.", "values": {"formation_energy_eV_per_atom": -0.472, "energy_above_hull_meV_per_atom": 9, "cohesive_energy_eV_per_atom": 4.15, "band_gap_eV": 0.0, "states_at_fermi_level_per_eV_per_atom": 0.22, "unenhanced_sommerfeld_coefficient_mJ_per_K2_per_mol_of_atoms": 0.51, "density_g_per_cm3": 4.03, "volume_Å3_per_atom": 22.64, "magnetic_order": "none", "dimensions_of_bonding": 3, "is_polar": false, "nearest_neighbours_Å": {"Al–Al": 2.52, "La–Al": 3.33}, "neighbours": {"La": "14 Al at 3.33 to 3.50 Å", "Al1": "5 Al (1 at 2.56, 2 at 2.67 and 2 at 2.68 Å) and 4 La at 3.33 Å", "Al2": "3 Al (2 at 2.52 and 1 at 2.56 Å) and 6 La (2 at 3.39 and 4 at 3.40 Å)", "Al3": "8 Al (2 at 2.67, 2 at 2.68 and 4 at 3.11 Å) and 4 La (2 at 3.46 and 2 at 3.50 Å) [distorted cuboctahedron]"}, "lowest_mixture_of_other_formulas": [{"formula": "La3Al11", "space_group": "Immm", "share_of_atoms": 0.7, "formation_energy_eV_per_atom": -0.414, "structure_is_from": "the Materials Project"}, {"formula": "LaAl2", "space_group": "Fd-3m", "share_of_atoms": 0.3, "formation_energy_eV_per_atom": -0.541, "structure_is_from": "the Materials Project"}], "energy_above_that_mixture_meV_per_atom": -19}, "measured": ["Measured on LaAl3 (P63/mmc): density 4.12 g/cm³ (X-ray density).", "Measured on LaAl3 (P63/mmc): formation enthalpy -0.456 eV/atom (powder, direct calorimetry).", "Measured on LaAl3 (P63/mmc): formation enthalpy -176 kJ/mol (powder, direct calorimetry)."], "structure": {"cell": {"a": 4.371, "b": 18.733, "c": 4.424}, "sites": [["La", "4c", 0, 0.1061, 0.25], ["Al", "4c", 0, 0.331, 0.25], ["Al", "4c", 0, 0.4675, 0.25], ["Al", "4c", 0, 0.7493, 0.25]], "relaxed_in": "r²SCAN", "before_relaxation": {"source": "a calculated one from the Open Quantum Materials Database", "space_group": "Cmcm", "cell": {"a": 4.338, "b": 18.772, "c": 4.441}, "sites": [["La", "4c", 0, 0.1059, 0.25], ["Al", "4c", 0, 0.3315, 0.25], ["Al", "4c", 0, 0.4678, 0.25], ["Al", "4c", 0, 0.7487, 0.25]]}}, "notes_on_the_results": {"notes": ["The crystal lies 9 meV per atom above another structure of this formula, one from the Materials Project in space group P6_3/mmc. That structure has a formation energy of −0.481 eV per atom and 22.4 Å³ per atom, and is listed with 8 atoms in its primitive cell. On its own mesh of k-points, that structure's gap is zero in r²SCAN.", "No moments survive from a start with parallel spins.", "It has no gap, as the valence and conduction bands overlap, by at least 0.41 eV."]}, "run_times": {"relaxation_and_ground_state": ["The learned potential PET-MAD, first guess at the structure, which DFT may not use (8 atoms): 13 s on 4 vCPUs (AMD EPYC).", "r²SCAN single point, 4 runs (8 atoms): from 8 s (216 k-points, light settings) to 13 s (560 k-points) on 4 vCPUs (AMD EPYC), summing to 44 s.", "r²SCAN relaxation (8 atoms, 200 k-points, 6 steps): 7 s on 16 vCPUs (AMD EPYC).", "r²SCAN single point with band energies, 2 runs (8 atoms, 270 k-points): 6 s (bands at 238 k-points) and 10 s (bands at 712 k-points) on 16 vCPUs (AMD EPYC).", "r²SCAN single point with band energies, 2 runs (8 atoms, 270 k-points): 12 s (bands at 57 k-points) and 16 s (bands at 43 k-points) on 4 vCPUs (AMD EPYC).", "Together these used 12 vCPU-minutes."]}}